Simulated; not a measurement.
{"formula": "Au7Sn3", "space_group": "C2/m", "property": "relaxed structure and formation energy", "method": {"name": "r²SCAN", "program": "dft", "known_error": "On alloys and other crystals with few anions or none in our tests, it missed measured formation enthalpies by 0.05 eV per atom and volumes by 1.5% on average. Its competing phases and elements may have used any of our builds. Put on one zero, their energies agreed within 0.13 meV per atom in nine of ten, but about one magnetic run in fifty ended in another state."}, "notes": ["The values with spin–orbit coupling rest on a further run, with no atom moved. All the others leave it out.", "The hull is built from a list of measured and predicted phases of these elements, in the same method. Most of those were relaxed by a learned potential and then loosely by DFT, which in a few left the potential's cell as it was.", "In our tests the cohesive energies of 22 transition metals missed by 0.4 eV per atom on average, and a compound carries its elements' errors in proportion.", "The states at the Fermi level are averaged over about 0.1 eV.", "A label such as Au1 counts that element's sites, in the structure's order.", "The formation energy is relative to fcc Au and grey Sn.", "Our list of phases has no other structure of this formula, so none was compared.", "r²SCAN puts grey tin, the reference for Sn, about 0.1 eV per atom too far below white tin, the metal (against the real difference in Mehl et al., arXiv:2010.07168). So a metal's formation energy can be about 0.1 eV too high for each Sn atom, as our fit to measured intermetallics also finds, with a wide scatter. That changes its energy above the hull only where elemental Sn is a competing phase."], "structure": {"cell": {"a": 19.816, "b": 3.769, "c": 5.578, "beta": 101.43}, "sites": [["Au", "2a", 0, 0, 0], ["Au", "4i", 0.1844, 0, 0.7028], ["Au", "4i", 0.3938, 0, 0.6749], ["Au", "4i", 0.4133, 0, 0.1816], ["Sn", "2c", 0, 0, 0.5], ["Sn", "4i", 0.2068, 0, 0.21]], "relaxed_in": "r²SCAN", "before_relaxation": {"source": "a calculated one from the Alexandria database", "space_group": "C2/m", "cell": {"a": 19.449, "b": 3.891, "c": 5.732, "beta": 106.17}, "sites": [["Au", "2a", 0, 0, 0], ["Au", "4i", 0.1841, 0, 0.6869], ["Au", "4i", 0.4022, 0, 0.6603], ["Au", "4i", 0.4059, 0, 0.153], ["Sn", "2c", 0, 0, 0.5], ["Sn", "4i", 0.2042, 0, 0.2038]]}}, "values": {"formation_energy_eV_per_atom": -0.029, "energy_above_hull_meV_per_atom": 50, "cohesive_energy_eV_per_atom": 3.4, "band_gap_eV": 0.0, "states_at_fermi_level_per_eV_per_atom": 0.35, "unenhanced_sommerfeld_coefficient_mJ_per_K2_per_mol_of_atoms": 0.83, "density_g_per_cm3": 14.11, "volume_Å3_per_atom": 20.41, "magnetic_order": "none", "formation_energy_with_spin_orbit_eV_per_atom": -0.023, "band_gap_with_spin_orbit_eV": 0.0, "states_at_fermi_level_with_spin_orbit_per_eV_per_atom": 0.37, "dimensions_of_bonding": 3, "is_polar": false, "nearest_neighbours_Å": {"Au–Au": 2.78, "Au–Sn": 2.78}, "neighbours": {"Au1": "2 Sn at 2.79 Å and 8 Au (4 at 2.87 and 4 at 3.12 Å)", "Au2": "4 Sn (1 at 2.78, 2 at 2.83 and 1 at 2.87 Å) and 4 Au (2 at 2.87 and 2 at 3.02 Å)", "Au3": "6 Au at 2.78 to 3.12 Å and 4 Sn (2 at 2.91 and 2 at 3.12 Å)", "Au4": "6 Au (1 at 2.78, 1 at 2.85 and 4 at 2.87 Å) and 4 Sn (2 at 2.91 and 2 at 3.45 Å)", "Sn1": "10 Au (2 at 2.79, 4 at 2.91 and 4 at 3.12 Å)", "Sn2": "8 Au (6 at 2.78 to 2.91 and 2 at 3.45 Å)"}, "shortest_distances_of_other_pairs_Å": {"Sn–Sn": 3.68}, "lowest_mixture_of_other_formulas": [{"formula": "AuSn", "space_group": "P6_3/mmc", "share_of_atoms": 0.6, "formation_energy_eV_per_atom": -0.13, "structure_is_from": "the Materials Project"}, {"formula": "Au", "share_of_atoms": 0.4}], "energy_above_that_mixture_meV_per_atom": 50}, "notes_on_the_results": {"notes": ["DFT reaches this structure both by itself and after a learned potential has taken the relaxation's first steps. No distortion of lower symmetry was looked for, except any that an order of spins or orbitals brings, so the crystal may be unstable against one.", "No lower state came from starting with parallel spins."]}, "run_times": {"relaxation_and_ground_state": ["The learned potential PET-MAD, first guess at the structure, which DFT may not use (10 atoms): 9 s on 4 vCPUs (AMD EPYC).", "r²SCAN single point, 3 runs (10 atoms): from 13 s to 19 s (both of those: 48 k-points, spin-polarised) on 4 vCPUs (Intel Xeon), summing to 46 s.", "r²SCAN single point, 3 runs (10 atoms): from 8 s (189 k-points, spin-polarised, light settings) to 11 s (480 k-points) on 16 vCPUs (Intel Xeon), summing to 28 s.", "r²SCAN relaxation, 3 runs (10 atoms): from 8 s (80 k-points, 6 steps) to 45 s (480 k-points, 6 steps) on 16 vCPUs (Intel Xeon), summing to 94 s.", "r²SCAN single point with band energies (10 atoms, 225 k-points, bands at 311 k-points): 16 s on 16 vCPUs (Intel Xeon).", "r²SCAN single point with density of states (10 atoms, 100 k-points, 800-point k-mesh for the density of states): 19 s on 16 vCPUs (Intel Xeon).", "r²SCAN+SOC single point with density of states (10 atoms, 100 k-points, 800-point k-mesh for the density of states): 47 s on 16 vCPUs (Intel Xeon).", "Together these used 58 vCPU-minutes."]}}